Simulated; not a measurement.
{"formula": "CaPd5Bi2", "space_group": "Immm", "property": "relaxed structure and formation energy", "method": {"name": "r²SCAN", "program": "dft", "known_error": "On compounds other than oxides and halides in our tests, it missed measured formation enthalpies by 0.06 eV per atom and volumes by 1.6% on average. Its competing phases and elements may have used any of our builds. Put on one zero, their energies agreed within 0.13 meV per atom in nine of ten, but about one magnetic run in fifty ended in another state."}, "notes": ["A learned potential took the relaxation's first steps, and DFT finished it. No distortion of lower symmetry was looked for, except any that an order of spins or orbitals brings, so the crystal may be unstable against one.", "The values with spin–orbit coupling rest on a further run, with no atom moved. All the others leave it out. In our tests on four compounds of Pb, formation energies lay 0.12 eV per atom below measured enthalpies on average without the coupling, and 0.03 below with it.", "The hull is built from a list of measured and predicted phases of these elements, in the same method. Most of those were relaxed by a learned potential and then loosely by DFT, which in a few left the potential's cell as it was.", "In our tests the cohesive energies of 22 transition metals missed by 0.4 eV per atom on average, and a compound carries its elements' errors in proportion.", "Without spin–orbit coupling, which lowers free atoms of Tl, Pb, Bi and Po, the cohesive energy is too high.", "The states at the Fermi level are averaged over about 0.1 eV.", "A label such as Pd1 counts that element's sites, in the structure's order.", "The formation energy is relative to fcc Ca, fcc Pd (ferromagnetic in r²SCAN, unlike the real metal; the moments lower that metal by about 10 meV per Pd atom) and rhombohedral Bi.", "Our list of phases has no other structure of this formula, so none was compared."], "values": {"formation_energy_eV_per_atom": -0.406, "energy_above_hull_meV_per_atom": 48, "cohesive_energy_eV_per_atom": 3.8, "band_gap_eV": 0.0, "states_at_fermi_level_per_eV_per_atom": 0.47, "unenhanced_sommerfeld_coefficient_mJ_per_K2_per_mol_of_atoms": 1.11, "density_g_per_cm3": 10.2, "volume_Å3_per_atom": 20.15, "magnetic_order": "none", "formation_energy_with_spin_orbit_eV_per_atom": -0.369, "band_gap_with_spin_orbit_eV": 0.0, "states_at_fermi_level_with_spin_orbit_per_eV_per_atom": 0.5, "dimensions_of_bonding": 3, "is_polar": false, "nearest_neighbours_Å": {"Pd–Bi": 2.73, "Ca–Pd": 2.91}, "neighbours": {"Ca": "10 Pd (2 at 2.91 and 8 at 3.00 Å)", "Pd1": "2 Bi at 2.73 Å, 2 Ca at 2.91 Å and 8 Pd at 2.93 Å", "Pd2": "3 Bi (1 at 2.73 and 2 at 2.89 Å), 5 Pd at 2.78 to 3.05 Å and 2 Ca at 3.00 Å", "Bi": "7 Pd (3 at 2.73 and 4 at 2.89 Å)"}, "shortest_distances_of_other_pairs_Å": {"Bi–Bi": 3.75, "Ca–Bi": 3.99}, "lowest_mixture_of_other_formulas": [{"formula": "Ca2Pd9Bi3", "space_group": "Cmcm", "share_of_atoms": 0.583, "formation_energy_eV_per_atom": -0.474, "structure_is_by_analogy": true}, {"formula": "Pd5Bi2", "space_group": "C2/m", "share_of_atoms": 0.292, "formation_energy_eV_per_atom": -0.256, "structure_is_from": "the Materials Project"}, {"formula": "CaPdBi", "space_group": "Pnma", "share_of_atoms": 0.125, "formation_energy_eV_per_atom": -0.82, "structure_is_from": "the Materials Project"}], "energy_above_that_mixture_meV_per_atom": 48}, "structure": {"cell": {"a": 4.327, "b": 5.825, "c": 12.796}, "sites": [["Ca", "2a", 0, 0, 0], ["Pd", "2d", 0.5, 0, 0.5], ["Pd", "8l", 0, 0.2382, 0.3904], ["Bi", "4j", 0.5, 0, 0.2864]], "relaxed_in": "r²SCAN", "before_relaxation": {"source": "a calculated one from the Alexandria database", "space_group": "Immm", "cell": {"a": 4.314, "b": 5.875, "c": 13.035}, "sites": [["Ca", "2a", 0, 0, 0], ["Pd", "2d", 0.5, 0, 0.5], ["Pd", "8l", 0, 0.239, 0.3906], ["Bi", "4j", 0.5, 0, 0.286]]}}, "notes_on_the_results": {"notes": ["No lower state came from starting with parallel spins."]}, "run_times": {"relaxation_and_ground_state": ["The learned potential PET-MAD, first guess at the structure, which DFT may not use (8 atoms): 11 s on 4 vCPUs (AMD EPYC).", "r²SCAN single point, 5 runs (8 atoms): from 8 s (192 k-points, light settings) to 18 s (540 k-points) on 4 vCPUs (AMD EPYC), summing to 62 s.", "r²SCAN relaxation (8 atoms, 240 k-points, 5 steps): 9 s on 16 vCPUs (AMD EPYC).", "r²SCAN single point with band energies (8 atoms, 320 k-points, bands at 233 k-points): 16 s on 16 vCPUs (AMD EPYC).", "r²SCAN single point with density of states (8 atoms, 135 k-points, 1,080-point k-mesh for the density of states): 14 s on 16 vCPUs (AMD EPYC).", "r²SCAN+SOC single point with density of states (8 atoms, 135 k-points, 1,080-point k-mesh for the density of states): 28 s on 16 vCPUs (AMD EPYC).", "Together these used 23 vCPU-minutes."]}}